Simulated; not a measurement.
{"step": "O–H → H on another O, sought towards the channel's middle, in a cell of charge +1", "site": "one of the stack's own O atoms", "place": "3.7 Å into the amorphous SiO₂ from interface 1, rutile SnO₂(101) under amorphous SiO₂", "stack": "amorphous SiO₂ on rutile SnO₂(101)", "series": ["a proton's hop in amorphous SiO₂, towards the channel's middle, in a stack of amorphous SiO₂ on rutile SnO₂(101), by its depth at interface 1, rutile SnO₂(101) under amorphous SiO₂"], "model": "The clean cell has 270 atoms and is 12.4 × 11.1 Å in the plane. It repeats 13 Å of rutile SnO₂ and 13 Å of amorphous SiO₂, with no vacuum. The periodic stack has 13 Å of rutile SnO₂(101), at its own lattice, and 13 Å of amorphous SiO₂, with two abrupt interfaces and no hydrogen. The glass was melted and quenched between the crystal's faces, with springs to keep the crystal whole, on the learned potential NEP89, and then annealed on the learned potential PET-MAD, while a restraint kept the layers from polarising along the normal. This one was chosen from 8 that r²SCAN relaxed, by their energies, gaps, built-in fields and odd coordinations. r²SCAN aged it by keeping whichever of 210 local disturbances lowered it, and relaxed its atoms and its period. In r²SCAN its highest filled orbital is a tail state, mostly on one O atom. It is one model of many possible local structures. In HSE06 the clean stack has filled states on O up to 0.5 eV over the crystal's valence edge, which can take a hole from a defect.", "method": "Plane-wave PAW DFT in our DFT code, with waves that fade out about a cutoff of 510 eV and end at 561, the one k-point (¼, ¼, ¼) and 0.01 eV of Gaussian smearing. A model of springs sketched routes for this step, with its possible partners and the sides from which they meet. A learned potential followed those, and proposed 4 routes. The meta-GGA r²SCAN took a single point at each one's top, and relaxed the ends of each, with all atoms free in a fixed lattice. It ran a climbing-image nudged elastic band of five inner images on 3 of them, and the one with about the lowest top is given, with a preference for the named bonds and for low ends. The screened hybrid HSE06 then relaxed that route's ends and band again. The values in the double range-separated hybrid HISS are single points on HSE06's structures. A charge's periodic images are removed by this study's own solution of Komsa and Pasquarello's model for layered dielectrics. A band edge is the bulk's in the same functional, lined up by the potential in its layer. Every functional's start, top and end were solved with a search for lower electronic states. This is one step at one site of one model, and another mechanism can be lower. The energies have no vibrations, tunnelling or temperature.", "known_errors": "Against 10 measured activation energies of H₂'s reaction with dangling bonds and of the H's loss, with zero-point terms, HSE06 was 0.35 eV off on average (16% of their size). That missed our marks, but beat predicting no change between like cases. The others' mean misses were: HISS 0.36 eV (17%), r²SCAN 0.39 eV (18%). At the Si and Ge of a channel, its barriers counted from H₂ in the gas were on average 0.33 eV too low (21%), and its energies to free an H atom 0.48 eV too high (18%). Some of the measured barriers count from H₂ dissolved in the oxide, which could move that first error by 0.1 eV (6%) either way. Those are all in Si, SiGe, SiC or SiO₂, and no other material's, passivant's or step's energy was checked. In 162 cases drawn at random, a wider search from another seed found a top over 0.1 eV lower in r²SCAN for 11, by up to 1.05 eV (65% of its barrier). In 124 cases, VASP's r²SCAN barrier on the same structures differed by 0.01 eV on average (0.9%).", "notes": ["In HSE06 and r²SCAN the top still has the start's bonds unstretched. They change between other images, where a top of their own wasn't climbed, and could be higher.", "In r²SCAN another route's start, with the reactants placed otherwise, lies 0.19 eV under this one's, so the barrier from there is that much higher."], "conventions": "The reaction energy is the end's less the start's. Each is this route's own local minimum, with the reactants or the products side by side, and their lowest form can lie well under it. Atoms keep their numbers in the clean stack, but for added ones and the site's own H, which follow those, and z runs across the layers. Each near atom is given in one periodic image, so a bond may cross the cell's edge. An IAO charge is an atom's charge in our DFT code's intrinsic atomic orbitals. This thin cell's gap is wider than the bulk's, so it can hold a carrier on atoms that it would leave in a thick layer.", "bonds_in_HSE06": {"broken": ["O250–H271"], "formed": ["O220–H271"]}, "barrier_eV": {"HSE06": 0.58, "HISS": 0.58, "r²SCAN": 0.56}, "reverse_barrier_eV": {"HSE06": 1.18, "HISS": 1.2, "r²SCAN": 1.19}, "reaction_energy_eV": {"HSE06": -0.6, "HISS": -0.62, "r²SCAN": -0.63}, "agreement_of_the_functionals": {"spread_of_the_barrier": "0.02 eV, or 3% of HSE06's barrier", "all_give_the_reaction_energy_one_sign": true}, "paths": {"HSE06": {"distance_along_it_angstrom": [0.0, 1.57, 3.14, 4.34, 5.7, 7.0, 7.99], "uncorrected_energy_eV": [0.0, 0.11, 0.58, 0.33, -0.36, -0.41, -0.57], "lengths_angstrom": {"O220–H271": [3.1, 2.22, 1.88, 2.37, 3.04, 1.84, 1.01], "O250–H271": [0.97, 0.99, 0.99, 1.29, 2.75, 2.68, 2.62]}}, "r²SCAN": {"distance_along_it_angstrom": [0.0, 1.07, 3.02, 4.2, 5.44, 6.87, 7.74], "uncorrected_energy_eV": [0.0, 0.01, 0.57, 0.12, -0.38, -0.48, -0.6], "lengths_angstrom": {"O220–H271": [3.0, 2.44, 1.88, 2.38, 3.03, 1.72, 1.02], "O250–H271": [0.97, 0.99, 0.99, 1.51, 2.76, 2.66, 2.62]}}}, "hydrogen's_vibrations_in_r²SCAN": {"moving_atoms_with_all_others_held": ["H271"], "harmonic_modes_per_cm": {"start": [206, 1179, 3570], "top": ["157i", 1423, 3188], "end": [882, 1363, 2667]}, "zero_point_energy_to_add_eV": {"barrier": {"H": -0.021, "D": -0.015}, "reverse_barrier": {"H": -0.019, "D": -0.013}, "reaction_energy": {"H": -0.003, "D": -0.002}}}, "rates": {"about": "Estimates as (kT/h) exp(−barrier/kT), with any zero-point term above, and with no entropy or tunnelling. They are for atoms that already lie as at that end, so the supply of a reactant isn't in them. A barrier under 0.15 eV has none, nor has a path with no top between its ends, or an end that is held or that lies over a dip. The isotope ratio is from the harmonic partition functions of the modes above. An error of 0.1 eV is a factor of 18 at 125 °C, and of 6 at 400 °C.", "forward at 125 °C": {"log10_per_second": {"HSE06": 5.8, "HISS": 5.8, "r²SCAN": 6.1}, "spread_in_decades": 0.3, "rate_over_that_with_D_for_every_moving_H": 1.6}, "forward at 400 °C": {"log10_per_second": {"HSE06": 9.0, "HISS": 9.0, "r²SCAN": 9.1}, "spread_in_decades": 0.1, "rate_over_that_with_D_for_every_moving_H": 1.5}, "reverse at 125 °C": {"log10_per_second": {"HSE06": -1.8, "HISS": -2.0, "r²SCAN": -1.9}, "spread_in_decades": 0.2, "rate_over_that_with_D_for_every_moving_H": 1.3}, "reverse at 400 °C": {"log10_per_second": {"HSE06": 4.5, "HISS": 4.3, "r²SCAN": 4.4}, "spread_in_decades": 0.2, "rate_over_that_with_D_for_every_moving_H": 1.3}}, "electrons_in_HSE06": {"gap of rutile SnO₂, eV": 2.86, "start": {"iao_charges": {"H271": 0.47, "O220": -0.9, "O250": -0.75}}, "top": {"iao_charges": {"H271": 0.43, "O220": -0.92, "O250": -0.76}}, "end": {"iao_charges": {"H271": 0.4, "O220": -0.75, "O250": -0.92}}}, "ends_in_HSE06": {"start": [{"atom": "H271", "bonds_angstrom": {"O250": 0.97}}, {"atom": "O220", "bonds_angstrom": {"Si167": 1.58, "Si162": 1.648}, "bond_angles_degrees": [135.1]}, {"atom": "O250", "bonds_angstrom": {"H271": 0.97, "Si167": 1.76, "Si178": 1.795}, "bond_angles_degrees": [107.6, 108.9, 142.6]}], "end": [{"atom": "H271", "bonds_angstrom": {"O220": 1.011}}, {"atom": "O220", "bonds_angstrom": {"H271": 1.011, "Si167": 1.718, "Si162": 1.746}, "bond_angles_degrees": [106.4, 113.7, 136.5]}, {"atom": "O250", "bonds_angstrom": {"Si167": 1.59, "Si178": 1.631}, "bond_angles_degrees": [156.4]}]}, "near_atoms_in_HSE06_angstrom": {"start": {"H271": [-0.2, 0.34, 2.4], "O250": [-0.51, 0.27, 1.49], "O220": [0.99, 1.43, -0.24], "Si167": [-0.25, 1.8, 0.67], "O133": [-0.64, -0.22, -2.02], "Si178": [-0.9, -1.46, 1.19], "O145": [-0.47, -1.95, -0.25], "Si163": [-0.28, -1.74, -1.84], "O260": [-1.57, 2.09, -0.18], "O196": [0.18, -2.14, 2.16], "O201": [2.48, -1.01, 1.7], "O258": [2.55, 0.62, -1.83], "O257": [-2.44, -1.54, 1.55], "O240": [0.04, 2.8, 1.87], "Si162": [2.16, 2.29, -1.03], "O141": [-0.44, 2.46, -2.56], "Si177": [-1.86, 2.57, -1.7], "Sn48": [-1.28, 0.52, -3.69], "O222": [-3.33, 0.83, 2.01], "Si151": [-3.84, -0.65, 1.6], "O269": [3.6, 2.17, -0.22], "O244": [1.65, 3.79, -0.43], "O227": [2.32, 2.95, -2.62]}, "top, those over 0.1 Å from the start": {"H271": [0.0, 0.0, 0.0], "O250": [-0.47, 0.13, 0.86], "O220": [0.95, 1.59, -0.31], "O133": [-0.63, -0.29, -1.94], "O145": [-0.57, -2.18, -0.28], "Si163": [-0.31, -1.85, -1.83], "O260": [-1.6, 2.26, -0.15], "Si162": [2.18, 2.39, -1.03], "O244": [1.72, 3.89, -0.43]}, "end, those over 0.1 Å from the start": {"H271": [0.45, 0.71, -1.03], "O250": [-0.6, 0.22, 1.32], "O220": [0.82, 1.41, -0.4], "Si167": [-0.4, 1.7, 0.77], "O133": [-0.5, -0.18, -1.97], "O260": [-1.62, 2.18, -0.16], "O269": [3.54, 2.07, -0.17]}}, "other_routes_in_r²SCAN": ["Its top lies 0.02 eV under the given one's, and in it O140–H271 also forms and O133–H271 doesn't change as named.", "Its top lies 0.15 eV over the given one's."], "run_times": ["r²SCAN relaxation in our DFT code (270 atoms): 78 s on 16 vCPUs (AMD EPYC).", "r²SCAN single point with a search for lower states in our DFT code, 4 runs (270 to 271 atoms): 179 to 420 s each on 16 vCPUs (AMD EPYC, Intel Xeon).", "sketches of the reaction's routes from a model of springs: 3 s on 2 vCPUs (AMD EPYC).", "searches for saddles and their ends with a learned potential, and not DFT (271 atoms): 31 s on one shared H100.", "r²SCAN single point in our DFT code, 4 runs (271 atoms): 48 to 173 s each on 16 vCPUs (AMD EPYC, Intel Xeon).", "r²SCAN relaxation of a reaction's end in our DFT code, 8 runs (271 atoms): 114 to 262 s each on 16 vCPUs (AMD EPYC, AMD EPYC 9755, Intel Xeon).", "r²SCAN elastic band in our DFT code, 3 runs (271 atoms): 769 to 1,196 s each on 16 vCPUs (AMD EPYC).", "HSE06 relaxation in our DFT code (270 atoms): 419 s on 16 vCPUs (AMD EPYC).", "HSE06 single point with a search for lower states in our DFT code (270 atoms): 41 s on one H200.", "HSE06 relaxation of a reaction's end in our DFT code, 2 runs (271 atoms): 494 to 544 s each on 16 vCPUs (AMD EPYC 9755, Intel Xeon 6975P-C).", "HSE06 elastic band in our DFT code (271 atoms): 107 s on one H100.", "HSE06 single point with a search for lower states in our DFT code, 3 runs (271 atoms): 959 to 1,472 s each on 32 vCPUs (AMD EPYC, Intel Xeon).", "HISS single point with a search for lower states in our DFT code, 3 runs (271 atoms): 814 to 1,886 s each on 32 vCPUs (Intel Xeon).", "HISS single point with a search for lower states in our DFT code (270 atoms): 66 s on one H200.", "r²SCAN displacements of hydrogen in our DFT code, 3 runs (271 atoms): 206 to 530 s each on 16 vCPUs (AMD EPYC, Intel Xeon)."]}